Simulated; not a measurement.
{"fragment": "HCOO", "formula": "CHO2", "covered_by": "(EtCp)*, 3 in the cell, or 1.9 a nm²", "abbreviations": {"EtCp": "ethylcyclopentadienyl, C7H9"}, "face": "Rh(111)", "about": "Part of a network of reactions for the thermal atomic layer deposition of Rh on itself. The slab was cut from the crystal at rev-vdW-DF2's lattice (a = 3.811 Å), and is 6.6 Å thick, with its lowest 50% of atoms held. In rev-vdW-DF2's tests of this slab with Cl, CO and an adatom, a finer k-mesh than the energies' moved an energy of adsorption by up to 0.01 eV (0.6%), a wider cell (where the site was the same) by 0.04 eV (2.1%), and more held layers by 0.06 eV (3.0%), where the percentages are of those energies' mean size. The clean slab has no moment in rev-vdW-DF2, but r²SCAN+rVV10 has a magnetic state that is 3 meV an atom lower, which isn't used.", "method": "Plane-wave PAW DFT in our DFT code. rev-vdW-DF2 made the structures and vibrations, from starts that learned potentials proposed, and r²SCAN+rVV10, optB88-vdW and RPBE are single points on those structures. optB88-vdW is close kin to rev-vdW-DF2, so their agreement shows little. RPBE has no dispersion, so it binds large fragments too weakly, to the slab and to each other. A star marks what is adsorbed. Energies are electronic, with no zero-point energy unless they say so. PET-MAD ran with D3 dispersion. The slab is Rh100, with its lowest 50 atoms held, in a cell of 1.57 nm² by 25 Å, with a dipole correction. Its k-mesh is 2×2 shifted for structures and 3×3 for energies, which are extrapolated from a Gaussian smearing of 0.2 eV. Each energy had a search for lower electronic states. rev-vdW-DF2's also tested for a magnet, and the other methods have spin only where it found one. In a bond or a structure the slab's atoms are marked (s) and the layer's (l), and z is from the slab's highest atom under the layer alone. Atoms count as bonded within 1.22 times the sum of their covalent radii plus 0.1 Å, and hollows of different stacking aren't told apart. Wavenumbers are with the slab held still, so by the reduced mass the stretch of a bond to one of its atoms is too low, by up to about half where that atom is much the lighter. The layer is held still too, so the stretch of a heavy atom's bond to one of its light atoms can be several times too low. The layer's copies are spectators, and whatever the equation names is added to them. Every structure has that same count, which stay whole on the slab but are arranged anew, and its energy is taken against the layer alone, as its own search arranged it, which needn't be the lowest way. What is added can squeeze the spectators into the rest of a small cell, which can cost more than on a wide face at this coverage. Only a metal atom that is added, bare or in a complex, may bond to spectators, and not if one of its ligands is their like. Any other bond to one counts as another species, and so as another step. Whether such a layer would form, or last at a process's temperature, isn't tested here.", "the_layer_alone_in_rev-vdW-DF2": {"copies_by_their_bonds": {"C to 1 Rh (×5)": 3}}, "known_errors": ["Against 9 binding energies of H, O and small molecules on Ru, Rh and Ir, derived from measurements, the mean absolute error was 0.33 eV (29% of the mean size) in rev-vdW-DF2, 0.49 (43%) in r²SCAN+rVV10, 0.33 (29%) in optB88-vdW and 0.29 (25%) in RPBE. In rev-vdW-DF2, all of them were too strong. RPBE's error is mostly that of NH₃ and two alkanes, which it binds too weakly or not at all. In rev-vdW-DF2, 7 differences between them of over 0.2 eV (0.61 on average) were 25% off, and 100% had the right sign. So rev-vdW-DF2 missed our pass mark (0.2 eV and 25%, with differences under 50% off and 85% right in sign). Trends between faces are barely tested. No measured case had a halogen, a precursor or a large ligand, or was on Mo or a compound.", "That check is of clean faces. Among spectators only two values were checked, water's binding among O on Ru and CO's barrier to burning among O on Rh (with 0.44 of a layer, against the measured 0.5), and the mean absolute error was 0.18 eV (20% of the mean size) in rev-vdW-DF2, 0.33 (37%) in r²SCAN+rVV10, 0.18 (21%) in optB88-vdW and 0.27 (30%) in RPBE. These are too few for a pass.", "A lower arrangement may exist. A fragment that is no step's reactant has seldom had such a start.", "Of 161 random states and tops on covered faces, a search twice as long from another seed found one lower by over 0.1 eV for 29 (18%), by 1.12 eV at most, and only a higher one for 25. It found one for 1 of the 2 that had none.", "In 14 random cases with no spin in the narrower cells, VASP's r²SCAN+rVV10 gave the saddles' heights over their two ends within 0.008 eV of this program's on average (1.0% of their mean size), and 0.04 eV at worst."], "search": "The learned potential PET-MAD relaxed 69 starts, and then 32 changes to the lowest. Some were set aside, as it bonded to a spectator (1 start). Another learned potential relaxed the lowest again. DFT relaxed 4 of the proposed structures.", "reaction": "2 H2O(g) + CH4(g) → HCOO* + 3.5 H2(g)", "its_energy_eV": {"covered": {"rev-vdW-DF2": 1.07, "r²SCAN+rVV10": 1.14, "optB88-vdW": 0.89, "RPBE": 1.97, "range": "1.08 eV, 85% of their mean size (0.25 eV without RPBE)", "signs": "agree"}, "clean": {"rev-vdW-DF2": 1.13, "r²SCAN+rVV10": 1.17, "optB88-vdW": 0.98, "RPBE": 2.0}}, "rise_from_the_clean_face_eV": {"rev-vdW-DF2": -0.06, "r²SCAN+rVV10": -0.03, "optB88-vdW": -0.09, "RPBE": -0.03, "range": "0.06 eV, of values near zero (0.06 eV without RPBE)", "signs": "too near zero to tell"}, "in_rev-vdW-DF2": {"bonded": "O to 1 Rh (×2)", "bonded_on_the_clean_face": "O to 1 Rh (×2)", "bonds_to_the_slab_Å": {"O1–Rh(s)": [2.15], "O4–Rh(s)": [2.13]}, "own_bonds_Å": {"O1–C2": 1.26, "C2–H3": 1.11, "C2–O4": 1.26}, "bader_charge_e": -0.6, "bader_charges_e": {"O1": -1.12, "C2": 1.58, "H3": 0.04, "O4": -1.11}, "work_function_eV": {"the_layer_alone": 3.77, "with_it": 3.78}, "wavenumbers_cm-1": "88 127 148 269 307 309 750 953 1298 1324 1512 2889", "to_the_nearest_spectators_Å": ["O1–H(l) 2.14", "O4–H(l) 2.40", "O4–H(l) 3.01"], "structure_Å": "O1 0.00 0.00 1.97; C2 -0.54 1.01 2.51; H3 -0.56 1.01 3.62; O4 -1.06 2.01 1.95; Rh(s) 0.19 -0.18 -0.16; Rh(s) -1.14 2.15 -0.17; H(l) 1.65 -1.29 2.38; H(l) -3.01 3.39 2.23; H(l) 0.15 4.77 2.12"}, "notes": ["Some of the clean face's values are from a cell of another width."], "run_times": ["a search for a fragment's layers with the learned potential PET-MAD (196 atoms): 5,414 s on 16 vCPUs (AMD EPYC).", "anneals by molecular dynamics, and relaxations with a learned potential, and not DFT (148 atoms): 151 s on one shared H100.", "relaxations with a learned potential, and not DFT, 2 runs (148 to 152 atoms): 2 s each on one shared H100.", "rev-vdW-DF2 relaxation of a slab in our DFT code, 8 runs (148 to 152 atoms): 246 to 1,219 s each on 16 vCPUs (AMD EPYC, Intel Xeon).", "rev-vdW-DF2 single point on a slab in our DFT code, with a search for lower electronic states, 4 runs (148 to 152 atoms): 108 to 1,848 s each on 16 vCPUs (AMD EPYC, Intel Xeon).", "a search for a fragment's poses with the learned potential PET-MAD (104 atoms): 677 s on 16 vCPUs (AMD EPYC).", "a search for a fragment's poses among spectators with the learned potential PET-MAD (152 atoms): 655 s on 16 vCPUs (AMD EPYC).", "r²SCAN+rVV10 single point on a slab in our DFT code, with a search for lower electronic states, 2 runs (148 to 152 atoms): 452 to 562 s each on 16 vCPUs (AMD EPYC).", "optB88-vdW single point on a slab in our DFT code, with a search for lower electronic states, 2 runs (148 to 152 atoms): 185 to 188 s each on 16 vCPUs (AMD EPYC, Intel Xeon).", "RPBE single point on a slab in our DFT code, with a search for lower electronic states, 2 runs (148 to 152 atoms): 99 to 149 s each on 16 vCPUs (AMD EPYC).", "rev-vdW-DF2 force constants of an adsorbate by finite differences in our DFT code (152 atoms): 1,215 s on 16 vCPUs (Intel Xeon)."]}